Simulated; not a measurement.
{"formula": "SrMnCr2O8", "space_group": "P-3m1", "property": "orbital make-up of the electronic states", "method": {"name": "r²SCAN+U (U = 1.7 eV on Mn and 1 eV on Cr), with Löwdin's projections of the states", "program": "our DFT code", "known_error": "In our tests on eleven compounds of Cr to Ni, VASP's U, which acts on other orbitals than our DFT code's, gave the d states 1 to 9 points more of the valence edge, in one made the lowest empty state another band's, and moved the d states' centre up by up to 0.4 eV and the anion's p down by up to 0.6 in the five where those were compared, while another choice of orbitals often changes a share by 10 to 60% of itself."}, "notes": ["Our DFT code projects the states on free atoms' orbitals, made orthogonal by Löwdin's method, and our own script averages over energy, so counts and shares are approximate.", "A shell's centre is the mean energy of the middle 80% of its filled states, over all its element's atoms, and its marks are the means around their 10% and 90% points. Its count includes its share of the bonds, so a formally empty shell has one too.", "What a shell has below the lowest energy that is counted, as in the 2s bands of N, O and F, is left out, so its count can be short.", "Energies are from the valence-band top, and states are counted down to −12 eV. A shell may have gaps between its marks, so its centre is a mean and needn't be a level. Weight in a distant band can pull a mark far out, and the centre too.", "The U lowers the filled states of the shell that it acts on and raises the empty ones, so these figures depend on its size.", "The shares of the highest filled and the lowest empty state are means over any states that are degenerate with them. Those within 0.3 eV can differ, since a flatter band nearby can outweigh that state.", "The rest of the states lies in shells that aren't named, such as most elements' outer s, or in no orbital, as between the atoms. Most metals' empty p shells aren't projected on, so their neighbours' counts and shares take in part of that weight.", "The empty d shell of Sr is projected on for the shares, and not for the counts.", "The d shell of Sr is wide enough to take in part of the neighbours' states, so its weight in the filled states can be too high.", "The remaining notes are on the crystal's structure and ground state.", "In our tests on oxides of divalent Mn or Ni, the gap in r²SCAN with a U was mostly too narrow, by up to 1.8 eV.", "r²SCAN+U can choose the wrong magnetic order, or give one to a crystal that really has none."], "caution": "The crystal's structure or ground state is in some doubt; see the notes after the results.", "values": {"filled_shells": {"Mn 3d": {"electrons_per_atom": 5.1, "centre_eV": -2.21, "lower_mark_eV": -5.2, "upper_mark_eV": -0.1}, "Cr 3d": {"electrons_per_atom": 3.9, "centre_eV": -4.82, "lower_mark_eV": -5.7, "upper_mark_eV": -3.3}, "O 2p": {"electrons_per_atom": 4.8, "centre_eV": -3.33, "lower_mark_eV": -5.3, "upper_mark_eV": -1.5}}, "shares_within_0.3_eV_of_the_valence_band_top_percent": {"Mn 3d": 53, "O 2p": 31, "Cr 3d": 9, "the rest": 7}, "shares_within_0.3_eV_of_the_conduction_band_bottom_percent": {"Cr 3d": 53, "O 2p": 37, "Mn 3d": 2, "Sr 4d": 1, "the rest": 7}, "shares_of_the_highest_filled_state_percent": {"Mn 3d": 51, "O 2p": 35, "Cr 3d": 7, "Sr 4d": 1, "the rest": 5}, "shares_of_the_lowest_empty_state_percent": {"Cr 3d": 54, "O 2p": 34, "Sr 4d": 2, "the rest": 11}, "other_spins_edge_below_the_valence_band_top_eV": 1.08, "other_spins_edge_above_the_conduction_band_bottom_eV": 0.13, "top_and_bottom_have_opposite_spins": false}, "structure": {"cell": {"a": 5.464, "c": 6.912}, "sites": [["Sr", "1a", 0, 0, 0], ["Mn", "1b", 0, 0, 0.5], ["Cr", "2d", "1/3", "2/3", 0.2259], ["O", "2d", "1/3", "2/3", 0.992], ["O", "6i", 0.1677, 0.8323, 0.3005]], "relaxed_in": "r²SCAN+U (U = 1.7 eV on Mn and 1 eV on Cr)", "starting_structure": "a calculated one from the Alexandria database"}, "ground_state": {"method": "r²SCAN+U", "program": "our DFT code", "energy_above_hull_meV_per_atom": 65, "magnetic_order": "ferromagnetic", "kind_of_order_is_decided_in_this_method": false}, "notes_on_the_results": {"notes": ["The remaining notes are on the crystal's structure and ground state.", "The magnetic order is undecided, since the lowest states are too close to rank with confidence.", "The gap depends on the order: in r²SCAN+U and on the same k-points, another state, with opposed spins and no net moment, has a gap that is 0.08 eV wider."]}, "run_times": {"this_property": ["Our DFT code, r²SCAN+U single point with density of states, 2 runs (12 atoms, 144 k-points, 1,152-point k-mesh for the density of states, spin-polarised): 23 to 25 s each on 16 vCPUs (AMD EPYC).", "Of these, the runs added for the analysis of the shells (methods run: r²SCAN+U) used 6.7 vCPU-minutes.", "Of these, the runs added for the analysis of the band edges (methods run: r²SCAN+U) used 6.1 vCPU-minutes.", "A calculation may also rest on runs that weren't added for it."]}}